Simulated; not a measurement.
{"material": "amorphous B₅₁N₃₅C₁₄ at 2.341 g/cm³", "nominal_atomic_percent": {"B": 51.0, "C": 14.0, "N": 35.0}, "how_its_cells_were_made": "Learned potentials (NEPs) cooled 6 melts of about 100 atoms (starting temperature 3900 to 4500 K) at 8.5 to 38 K/ps, at the stated density. Of several coolings of each, the amorphous one of lowest energy was annealed by the learned potential PET-MAD. The amorphous ones were 6 from NEP89. VASP, in r²SCAN+rVV10 without spin, then relaxed each glass's atoms at 0 K. Springs hindered gas molecules from forming while it was hot. The density is an input. So fast a quench leaves far more dangling bonds than a real film has, and the composition may really crystallise or unmix.", "cells": 6, "density": {"method": "It's an input.", "g_per_cm3": 2.34}, "pressure": {"method": "The static pressure at that density, in r²SCAN+rVV10 by our DFT code.", "known_error": "It was within 1.5 GPa of VASP's in 19 films. It depends on the quench, and isn't a prediction of a deposited film's stress.", "gpa": -1.3}, "thermal_conductivity": {"method": "Calculated by the harmonic theory of Allen and Feldman, in r²SCAN+rVV10 without spin, by our plane-wave PAW DFT code. That relaxed each cell's atoms again at its volume, to 0.003 eV/Å, and found its force constants by perturbation theory, at 500 eV and the k-point (¼, ¼, ¼). They were interpolated to 4×4×4 wavevectors, with the long-ranged forces of the Born charges. Those forces are left out in cell 2, where the filled and empty levels at that k-point, which may be a defect's, lie within 0.5 eV, and the levels there are smeared by 0.05 eV. A mode's diffusivity sums its couplings to the others by the heat flux, and we gave that sum's delta function a Gaussian's standard deviation of 2.3 to 2.4 meV, which is four spacings of the lower half of the modes. The modes have Bose–Einstein statistics, and the structure is frozen at every temperature. Anharmonicity, the long free paths of sound waves, any electrons' heat and a film's interfaces are left out.", "known_error": "It failed its check, and can read far too low. For 17 films of silicon nitride, silicon and carbon at room temperature, it gave a median 0.7 of the measured value, and 0.4 to 1.0 for eight in ten. It told them apart no better than one constant does. Hydrogenated silicon came out at a third of the measured value, and a bulk diamond-like carbon at under a tenth. Three carbon films read 0.8 to 1.5 at room temperature, and 0.4 to 0.9 at 100 K.", "numerical_tests": "In tests on ten networks' cells, more k-points moved the value at 300 K by 1% or less, and the Born charges' forces by up to 3%. Twice the atoms raised silicon's by 11%. VASP's force constants, with our own sum, agreed within about 1% in one cell.", "cautions": ["Some of these results are doubtful; see the notes after them."], "at_300_k_w_per_m_k": 1.68, "its_standard_error_over_the_cells": 0.03, "by_cell_at_300_k_w_per_m_k": {"1": 1.81, "2": 1.63, "3": 1.69, "4": 1.64, "5": 1.6, "6": 1.7}, "thermal_diffusivity_at_300_k_mm2_per_s": 0.815, "by_temperature_w_per_m_k": {"100 K": 0.43, "150 K": 0.769, "200 K": 1.11, "250 K": 1.42, "300 K": 1.68, "400 K": 2.07, "500 K": 2.34, "600 K": 2.51}, "notes_on_the_results": {"cautions": ["In cell 6, some interpolated modes away from Γ are imaginary, and are left out.", "In every cell, halving or doubling the Gaussian changes the value at 100 K by 13 to 27%."]}}, "minimum_thermal_conductivity": {"method": "Cahill and Pohl's formula, for comparison, with the speeds of sound from Voigt's averages of VASP's r²SCAN+rVV10 elastic constants. For those a learned potential proposed how the ions follow a strain.", "known_error": "For 17 films, the value at 300 K was a median 0.75 of the measured one, and 0.55 to 1.5 for eight in ten. It told them apart no better than one constant does.", "longitudinal_and_transverse_speeds_km_per_s": [11.0, 6.38], "at_300_k_w_per_m_k": 1.8, "at_high_temperature_w_per_m_k": 3.2}, "thermodynamics": {"method": "Our harmonic sums over the same r²SCAN+rVV10 modes of our DFT code, at constant volume.", "known_error": "They weren't checked against measurements. They leave out anharmonicity, expansion, the glass transition and the configurational entropy.", "heat_capacity_j_per_g_k": {"100 K": 0.161, "150 K": 0.334, "200 K": 0.523, "250 K": 0.708, "300 K": 0.88, "400 K": 1.17, "500 K": 1.38, "600 K": 1.53}, "vibrational_entropy_at_300_k_j_per_k_and_mole_of_atoms": 6.93, "zero_point_energy_mev_per_atom": 143.0}, "vibrations": {"method": "Our sums over the same harmonic r²SCAN+rVV10 modes and Allen–Feldman diffusivities of our DFT code, with the cells pooled. A participation ratio is 1 where all atoms share a mode's energy equally.", "known_error": "They weren't checked against measurements. In four cells of various glasses, VASP's wavenumbers agreed within about 5 cm⁻¹ (root mean square). So small a cell describes the lowest band poorly, and overstates a localised mode's participation ratio.", "columns": ["per cent of the modes", "their mean diffusivity in mm²/s", "per cent of the conductivity at 300 K", "their mean participation ratio at Γ", "per cent of the infrared intensity at Γ, by the Born charges of cells 1, 3, 4, 5 and 6"], "by_wavenumber_per_cm": {"0 to 100": [0.6, 3.121, 5.5, 0.1, 0.1], "100 to 200": [4.0, 1.186, 13.0, 0.39, 0.2], "200 to 300": [6.5, 0.894, 14.9, 0.42, 0.5], "300 to 400": [7.3, 0.81, 13.6, 0.44, 0.6], "400 to 500": [8.4, 0.821, 13.6, 0.5, 1.1], "500 to 600": [10.2, 0.776, 13.2, 0.5, 1.9], "600 to 700": [11.2, 0.734, 11.1, 0.48, 3.0], "700 to 800": [8.8, 0.72, 6.9, 0.48, 4.2], "800 to 900": [6.1, 0.715, 3.7, 0.4, 4.2], "900 to 1000": [6.1, 0.502, 2.0, 0.36, 6.5], "1000 to 1100": [6.7, 0.328, 1.1, 0.33, 13.2], "1100 to 1200": [8.0, 0.261, 0.7, 0.31, 19.9], "1200 to 1300": [7.0, 0.256, 0.5, 0.28, 19.6], "1300 to 1400": [5.4, 0.285, 0.3, 0.23, 16.3], "1400 to 1500": [2.6, 0.2, 0.1, 0.16, 5.7], "1500 to 1600": [0.7, 0.059, 0.0, 0.05, 1.7], "1600 to 1700": [0.1, 0.014, 0.0, 0.03, 0.3], "1900 to 2000": [0.1, 0.03, 0.0, 0.02, 0.8], "2100 to 2200": [0.1, 0.001, 0.0, 0.02, 0.1]}}, "dielectric_response": {"method": "Perturbation theory in r²SCAN+rVV10 by our DFT code, on a shifted 2×2×2 mesh, with the ions' part from the harmonic modes at Γ. One soft mode can dominate that part in a cell, so these are medians over cells 1, 3, 4, 5 and 6.", "known_error": "These weren't checked against measurements, and defect levels in a quenched cell's gap can inflate them. In 16 cells the electronic constant was a median 7% above that of a method in VASP, and the static one 11%.", "electronic_dielectric_constant": 5.76, "static_dielectric_constant": 8.56, "mean_born_charges_e": {"B": 1.9, "C": -1.39, "N": -2.24}}, "run_times": ["r²SCAN+rVV10 relaxation, perturbation theory with a field and Allen–Feldman sums in our DFT code, 5 runs (100 atoms): 289 to 442 s each on 16 vCPUs (AMD EPYC).", "r²SCAN+rVV10 relaxation, perturbation theory and Allen–Feldman sums in our DFT code (100 atoms): 435 s on 16 vCPUs (AMD EPYC)."]}